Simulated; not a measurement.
{"formula": "Hg2(AsO4)F", "space_group": "C2/c", "property": "point defect", "of": {"defect": "As vacancy"}, "method": {"name": "HSE06 supercell at one k-point, with the atoms held where r²SCAN left them after a search in PBEsol, and corrected for its size", "program": "VASP 6.6.1, with our DFT code for the band gap and the permittivities, and pydefect 0.10.1 for the correction"}, "notes": ["Charges from +3 to −5 were calculated, in a supercell of 96 atoms whose images lie 11.8 Å apart. There, at one mean-value k-point, away from Γ, VASP relaxed 75 defect structures with PBEsol, and then, with r²SCAN, the best at each charge that the defect held. A relaxation stops, often at its first step in the second functional, once it is predicted to gain under 4 meV more in the first or 8 meV in the second, and that gain is counted. One that runs out of steps may have up to 50 meV left. The size correction (after Kumagai and Oba) uses a static permittivity of 10.7 to 15.9 by axis.", "At a charge of −3 or above, the vacancy's holes can bond the anions around it in many ways. So further starting structures brought those anions together, or moved one towards the empty site. The most promising new structures, if any, were also relaxed in r²SCAN, and count where it finds them clearly lower. A still lower one isn't ruled out.", "Only the nearest neighbours are listed, so longer bonds may be left out.", "The remaining notes are on the crystal's structure and ground state.", "The gap in r²SCAN is typically 20 to 30% too narrow, by our tests."], "caution": "Some of these results are doubtful; see the notes after them.", "structure": {"cell": {"a": 14.915, "b": 6.748, "c": 11.815, "beta": 124.04}, "sites": [["Hg", "8f", 0.0527, 0.2473, 0.4868], ["Hg", "8f", 0.1518, 0.3871, 0.8414], ["As", "8f", 0.1777, 0.1076, 0.3053], ["O", "8f", 0.0852, 0.0593, 0.1381], ["O", "8f", 0.1358, 0.2995, 0.3575], ["O", "8f", 0.1878, 0.0847, 0.904], ["O", "8f", 0.2034, 0.3414, 0.6752], ["F", "8f", 0.0124, 0.4147, 0.8913]], "relaxed_in": "r²SCAN", "starting_structure": "a guess, made by putting other elements into another crystal's structure, and relaxing or resizing it with learned potentials"}, "values": {"host_band_gap_eV": 2.21, "stable_charges": [2, 1, 0, -1], "transition_levels": [{"charges": "+2/+1", "above_valence_band_eV": 1.39, "below_conduction_band_eV": 0.81}, {"charges": "+1/0", "above_valence_band_eV": 1.64, "below_conduction_band_eV": 0.57}, {"charges": "0/-1", "above_valence_band_eV": 1.97, "below_conduction_band_eV": 0.24}]}, "ground_state": {"method": "r²SCAN", "program": "our DFT code", "energy_above_hull_meV_per_atom": 0, "magnetic_order": "none"}, "notes_on_the_results": {"notes": ["VASP then ran HSE06 on seven of the defect's structures and on the perfect cell, with the atoms held. Those are the states that were stable in r²SCAN or might become so, and the hybrid hasn't tested any other charge. The valence-band top is the perfect cell's highest level, moved by r²SCAN's step from its k-point to the true top, and the gap of 2.2 eV is HSE06's by our DFT code. These values leave out spin–orbit coupling, which narrows the ground state's gap by 0.05 eV.", "As the Fermi level rises through the gap, the defect's charge goes from +2 to +1, then 0, then −1. (+2/+1) lies 1.39 eV above the valence-band top and 0.81 eV below the conduction-band bottom. (+1/0) lies 1.64 eV above the valence-band top and 0.57 eV below the conduction-band bottom. (0/−1) lies 1.97 eV above the valence-band top and 0.24 eV below the conduction-band bottom.", "Counting from the valence-band top, the study from r²SCAN's energies, in the same gap, has (+3/+2) at 0.29 eV; (+2/0) at 1.54 eV; (0/−1) at 1.82 eV; (−1/−2) at 2.18 eV.", "At a charge of −1, one O atom nearby moves 2.1 Å, into the empty site, and then has 2 O at 1.37 to 1.45 Å. At a charge of 0, with one unpaired electron and 73% of the atoms' spin on two O, one O atom nearby moves 1.9 Å, into the empty site, and then has 2 O at 1.34 Å. At a charge of +1, one O atom nearby moves 1.8 Å, into the empty site, and then has 1 O at 1.33 Å, while 2 other O atoms move 0.9 to 1.6 Å, and 4 atoms have between them formed 2 O–O bonds of 1.33 Å. At a charge of +2, with one unpaired electron and 79% of the atoms' spin on two O, one O atom nearby moves 1.9 Å, into the empty site, and then has 1 O at 1.27 Å, while one other O atom moves 1.6 Å, and 4 atoms have between them formed 2 O–O bonds of 1.26 Å.", "At a charge of +3, HSE06 leaves a force of 1.5 eV/Å, net of any in the perfect cell, on an atom of a localised state that misses being stable by 0.30 eV, so that state might gain up to some tenths of an eV by relaxing."], "on_the_method": {"known_error": "This sort of defect wasn't checked systematically, but donors' levels deeper than 0.1 eV were 0.3 eV from measured ones on average, and anion vacancies' 0.5 eV."}}, "run_times": {"this_property": ["Our DFT code, r²SCAN single point (32 atoms, 24 k-points): 27 s on 4 vCPUs (Intel Xeon).", "Our DFT code, r²SCAN single point (32 atoms, 72 k-points): 18 s on 16 vCPUs (Intel Xeon).", "Our DFT code, HSE06 single point with band energies (32 atoms, 45 k-points, bands at 1 k-point): 8.7 min on 32 vCPUs (Intel Xeon).", "Our DFT code, r²SCAN single point with band energies (32 atoms, 45 k-points, bands at 4 k-points): 13 s on 16 vCPUs (AMD EPYC).", "Our DFT code, r²SCAN DFPT Γ-point phonons, permittivity and Born charges with their ground state (32 atoms, 60 k-points, further k-points of its own for the field's response): 14 min on 16 vCPUs (Intel Xeon).", "pydefect, finite-size charge corrections, 93 runs: 2 to 4 s each on 4 vCPUs, summing to 4.0 min.", "Its runs, timed or not, include those on the perfect crystal, and the semilocal search for the defect's structures."]}}